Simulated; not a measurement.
{"formula": "Ti6Ni5Ga", "space_group": "P-1", "property": "Bader charges", "method": {"name": "r²SCAN, with Bader's analysis of the density", "program": "our DFT code", "known_error": "In our tests on over 100 crystals, our DFT code's and VASP's mean charges of an element differed by 0.01 e in the median, and by about 0.3 e at most, in perchlorates, where our DFT code's match a calculation with all the electrons."}, "notes": ["Sites are numbered by element in the order of the structure's list, and are given only where an element's atoms differ by 0.05 e or more.", "A Bader charge is not an oxidation state: in a salt it's usually smaller, and in an alloy it also counts how the atoms share the space.", "Our own script averages the atoms' charges, and gives any maximum of the density on a bond between two like atoms of a non-metal or metalloid to those atoms.", "Electrons between the atoms, as in an electride, count as an atom's unless the density has a maximum there.", "The remaining notes are on the crystal's structure and ground state.", "r²SCAN can give a metal moments that are too large, or that the real one lacks, and can choose the wrong order."], "caution": "The crystal's structure or ground state is in some doubt; see the notes after the results.", "values": {"mean_charges_e": {"Ti": 1.26, "Ni": -1.31, "Ga": -0.97}, "charges_of_unlike_sites_e": {"Ti1": 1.34, "Ti2": 1.13, "Ti3": 1.31, "Ni1": -1.24, "Ni2": -1.38, "Ni3": -1.28}, "mean_basin_volumes_Å3": {"Ti": 10.5, "Ni": 16.8, "Ga": 18.2}}, "structure": {"cell": {"a": 4.297, "b": 6.296, "c": 7.16, "alpha": 115.55, "beta": 106.47, "gamma": 91.08}, "sites": [["Ti", "2i", 0.1341, 0.3987, 0.335], ["Ti", "2i", 0.1781, 0.928, 0.367], ["Ti", "2i", 0.4721, 0.2164, 0.9563], ["Ni", "1a", 0, 0, 0], ["Ni", "2i", 0.3994, 0.7992, 0.6771], ["Ni", "2i", 0.4011, 0.3926, 0.6931], ["Ga", "1c", 0, 0.5, 0]], "relaxed_in": "r²SCAN", "starting_structure": "a calculated one from the Alexandria database"}, "ground_state": {"method": "r²SCAN", "program": "our DFT code", "energy_above_hull_meV_per_atom": 40, "magnetic_order": "ferromagnetic", "kind_of_order_is_decided_in_this_method": false}, "notes_on_the_results": {"notes": ["The remaining notes are on the crystal's structure and ground state.", "The magnetic order is undecided, since the lowest states are too close to rank with confidence."]}, "run_times": {"this_property": ["Our DFT code, r²SCAN single point with Bader charges (12 atoms, 672 k-points, spin-polarised): 3.2 min on 16 vCPUs (AMD EPYC)."]}}